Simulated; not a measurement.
{"formula": "C5H7ClN2NiO4", "space_group": "Pna2_1", "property": "magnetic ground state among collinear orders", "method": {"name": "r²SCAN+rVV10", "program": "dft", "known_error": "On insulators without a U in our tests, it told rightly whether a magnet has a net moment or is an antiferromagnet in 124 of 135, missed measured ordered moments by 0.4 μB on average, and gave an order to 9 of 22 that really have none. Its competing phases and elements may have used any of our builds. Put on one zero, their energies agreed within 0.13 meV per atom in nine of ten, but about one magnetic run in fifty ended in another state."}, "notes": ["The moments are spins alone, and a site's is that within a sphere whose radius is about 0.4 of its atom's shortest bond.", "A label such as O1 counts that element's sites, in the structure's order.", "Without a U, the gap in r²SCAN+rVV10 of a compound with moments on an open d shell can be several times too narrow."], "caution": "Some of these results are doubtful; see the notes after them.", "structure": {"cell": {"a": 10.628, "b": 11.567, "c": 6.827}, "sites": [["Ni", "4a", 0.2187, 0.1897, -0.0009], ["C", "4a", 0.0645, 0.8244, 0.4447], ["C", "4a", 0.1235, 0.3914, 0.7592], ["C", "4a", 0.1406, 0.4979, 0.6701], ["C", "4a", 0.1508, 0.9956, 0.256], ["C", "4a", 0.1682, 0.8895, 0.345], ["O", "4a", 0.0434, 0.1324, 0.9364], ["O", "4a", 0.0954, 0.731, 0.526], ["O", "4a", 0.0956, 0.7184, 1.0032], ["O", "4a", 0.2337, 0.5902, 0.2494], ["N", "4a", 0.2194, 0.3374, 0.8438], ["N", "4a", 0.2463, 0.0485, 0.1662], ["H", "4a", 0.0215, 0.7105, 0.9203], ["H", "4a", 0.033, 0.3489, 0.7605], ["H", "4a", 0.0597, 0.0371, 0.2548], ["H", "4a", 0.0639, 0.5436, 0.6002], ["H", "4a", 0.1612, 0.7512, 0.9197], ["H", "4a", 0.176, 0.6259, 0.1541], ["H", "4a", 0.214, 0.5081, 0.2587], ["Cl", "4a", 0.1679, 0.3132, 0.2809]], "relaxed_in": "r²SCAN+rVV10", "starting_structure": "a measured one from the Crystallography Open Database"}, "values": {"magnetic_order": "ferrimagnetic", "kind_of_order_is_decided_in_this_method": false, "net_moment_μB_per_formula_unit": 1.0, "magnetisation_T": 0.056, "site_moments_μB": {"Ni": [1.63, -1.63], "O1": [0.03, -0.03], "O2": [0.04, -0.04], "N1": [0.04, -0.04], "N2": [0.04, -0.04], "Cl": [0.05, -0.05]}, "list_of_orders": [{"order": "spins opposed in half of the Ni–Ni pairs at 5.49 Å, half at 6.75 Å, all at 6.83 Å and half at 7.25 Å", "energy_meV_per_magnetic_atom": -1.0}, {"order": "spins opposed in none of the Ni–Ni pairs at 5.49 Å, all at 6.75 Å, none at 6.83 Å and all at 7.25 Å", "energy_meV_per_magnetic_atom": -0.8}, {"order": "spins opposed in all of the Ni–Ni pairs at 5.49 Å, all at 6.75 Å, none at 6.83 Å and none at 7.25 Å", "energy_meV_per_magnetic_atom": -0.8}, {"order": "spins opposed in half of the Ni–Ni pairs at 5.49 Å, half at 6.75 Å, none at 6.83 Å and none at 7.25 Å", "energy_meV_per_magnetic_atom": -0.4}, {"order": "the ground state's order (spins opposed in half of the Ni–Ni pairs at 5.49 Å, half at 6.75 Å, none at 6.83 Å and half at 7.25 Å)", "energy_meV_per_magnetic_atom": -0.4}, {"order": "parallel spins", "energy_meV_per_magnetic_atom": 0}]}, "ground_state": {"method": "r²SCAN+rVV10", "program": "dft", "energy_above_hull_meV_per_atom": 172}, "notes_on_the_results": {"notes": ["By their coarse meshes of k-points, the list's energies can be several meV off.", "The magnetic order is undecided, since the lowest states are too close to rank with confidence. One of them has opposed spins and no net moment, and the values are for another. Spins are opposed in half of the Ni–Ni pairs at 5.49 Å and in half at 6.75 Å.", "No state is clearly lower than this one, of those found from 13 collinear starts. The list's distances and energies, per Ni, are from rougher runs with fewer k-points, on the structure relaxed from parallel spins. With the full k-points, and relaxed only where that promised a gain, this state lies 0.4 meV per Ni below parallel spins. Relaxing this order promised next to no gain, so its structure is the one to which the parallel start relaxed. The gap depends on the order: in r²SCAN+rVV10 and on the same k-points, another state, with opposed spins and no net moment, has a gap that is 0.09 eV wider. In the rougher runs, an opposed order at −1.0 meV per Ni has a gap in r²SCAN+rVV10 that is 0.17 eV wider than parallel spins'. The list leaves out further states, from −0.4 up."]}}